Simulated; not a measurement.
{"material": "amorphous Ge₄₇As₁₅Te₃₈", "family": "infrared chalcogenide glasses", "design": {"base": "Ge", "second": "As", "second_percent": 15, "third": "Te", "third_percent": 38, "fourth": null, "fourth_percent": 0}, "nominal_atomic_percent": {"As": 15.0, "Ge": 47.0, "Te": 38.0}, "method": "One cell of this glass, which learned potentials quenched from the melt and DFT then relaxed. One cell's values scatter about the glass's. The melts were cooled under a load, which was chosen to bring six trial glasses near their measured densities. So fast a quench leaves more disorder than a real glass has, and the composition may really crystallise or unmix. The cells were relaxed in r²SCAN+rVV10 at one k-point, without spin, first by VASP and then more tightly by our DFT code, which moved this cell's atoms by up to 1.59 Å. The density, the neighbours, the spectrum and HSE06's levels are our DFT code's, of the cells as it left them. The moduli, the formation energy and any dielectric constant are VASP's, of the cells as VASP had left them. A cell counts as relaxed if no force is over 0.15 eV/Å. A learned potential proposes how the ions follow a strain or a field, and directions in which it slides are pinned. That can leave one cell's modulus a fifth too high. The moduli are Voigt's averages, an upper bound. Neighbours are counted within 0.4 Å of the sum of their covalent radii but not across four-membered rings, and their means are over the atoms. The mean bond length averages each kind of bond's median. The formation energy is from the elements' crystals and molecules, whose runs had their own cutoff and k-meshes, with no correction. The electrons' responses are plain r²SCAN's. The spectrum is our DFT code's, of independent electrons on a 2×2×2 mesh, with the empty bands raised by HSE06's shift. Tauc's line is fitted where α is 100,000 to 400,000 per cm. The index is at 1550 nm, from that spectrum alone. The index leaves out the defects' absorption, below the Tauc gap or under 0.25 eV in r²SCAN. A nearly gapless cell's index can be a fifth from the others'. In plain r²SCAN this cell's gap is 0.40 eV at Γ, but 0.33 eV on the spectrum's mesh, so a gap at Γ overstates its band gap.", "check_against_measurements": {"summary": "Against measurements on chalcogenide films and glasses, this method's mean error, and its root-mean-square error in a change, were: density 3% low and 4% (32 cases, and 1 with no value); Young's modulus 14% low and 20% (32 cases); index 7% high and 11% (18 cases); dielectric constant κ 4% high and 24% (8 cases, and 2 with no value); Tauc gap 22% low and 29% (27 cases). Over amorphous materials of all sorts, they were 1% high and 2% for 50 bond lengths, and 1% high and 13% for 53 coordination numbers. Between like materials the Tauc gap did no better than predicting no change. There were too few cases to judge dielectric constant κ. No formation energy or thermal conductivity was compared. The check didn't have our DFT code's relaxation, spectra and levels, so the errors with those are untested.", "properties": {"density": {"bar": "met", "least_change_taken_as_resolved": "10%"}, "Young's modulus": {"bar": "missed, with an error in a change of 20%, against a bar of 13% and 44% for predicting no change", "least_change_taken_as_resolved": "22%"}, "refractive index": {"bar": "missed, with an error in a change of 11%, against a bar of 3.5% and 22% for predicting no change", "least_change_taken_as_resolved": "13%"}, "mean bond length": {"bar": "missed, with an error in a change of 2.7% among films, against a bar of 2% and 22% for predicting no change", "least_change_taken_as_resolved": "4%"}, "mean coordination number": {"bar": "missed, with an error in a change of 13% (15% among films), against a bar of 10% and 69% for predicting no change", "least_change_taken_as_resolved": "17%"}}, "failed": {"Tauc gap, between like materials": "an error in a change of 29%, against a bar of 9% and 24% for predicting no change"}}, "atoms_in_the_cell": {"As": 14, "Ge": 46, "Te": 37}, "density_g_per_cm3": 5.423, "youngs_modulus_gpa": null, "mean_coordination": 3.072, "mean_bond_length_angstrom": 2.597, "formation_energy_ev_per_atom": 0.071, "refractive_index": 4.668, "tauc_gap_ev": 0.52, "bulk_modulus_gpa": null, "shear_modulus_gpa": null, "hse06_gap_between_levels_at_gamma_ev": 0.655, "failures": ["It gave no response to a field. As VASP had left it, its gap in r²SCAN is under 0.25 eV, which is too narrow for a finite field."], "structure_from_the_learned_potential": {"cubic_cell_side_angstrom": 14.014, "positions_angstrom": {"As": [[10.863, 0.295, 1.416], [11.662, 0.541, 13.118], [11.134, 4.22, 0.996], [11.606, 4.199, 5.065], [10.53, 7.947, 4.281], [7.413, 12.475, 6.914], [8.606, 7.213, 7.21], [10.803, 11.537, 6.581], [6.062, 2.703, 3.972], [0.797, 2.825, 13.998], [12.703, 1.07, 2.934], [5.514, 6.949, 4.466], [0.628, 0.856, 1.445], [4.043, 10.658, 5.705]], "Ge": [[9.919, 13.459, 10.273], [6.696, 8.626, 7.887], [5.273, 3.918, 11.877], [8.581, 5.723, 9.119], [6.44, 0.143, 13.407], [9.894, 5.777, 12.994], [7.938, 0.136, 8.661], [11.764, 9.487, 5.694], [1.025, 8.91, 6.974], [5.22, 9.447, 0.157], [6.539, 3.474, 6.248], [0.051, 1.069, 6.339], [2.537, 11.303, 11.539], [11.492, 8.583, 2.104], [2.767, 4.928, 3.201], [13.196, 12.415, 6.9], [13.287, 8.901, 10.758], [7.381, 5.76, 5.648], [4.255, 0.979, 7.401], [12.371, 6.512, 5.064], [3.985, 10.851, 3.281], [0.715, 4.506, 1.789], [8.349, 2.155, 7.315], [2.4, 4.228, 8.7], [7.498, 4.778, 12.989], [12.649, 3.561, 2.865], [13.694, 13.311, 13.801], [6.142, 11.456, 10.896], [4.301, 4.331, 1.27], [13.261, 10.902, 0.507], [0.077, 8.548, 1.895], [12.467, 2.872, 13.377], [5.71, 0.231, 3.993], [3.639, 0.714, 2.812], [1.411, 4.869, 11.981], [13.88, 2.039, 9.745], [9.297, 9.478, 12.255], [6.183, 10.911, 2.061], [5.138, 12.931, 6.105], [4.622, 4.319, 7.572], [4.699, 8.202, 9.518], [7.436, 10.799, 8.736], [8.435, 2.602, 3.445], [5.951, 9.099, 5.616], [9.613, 2.35, 1.285], [9.0, 12.364, 4.919]], "Te": [[0.71, 6.981, 4.161], [9.308, 5.086, 3.843], [0.143, 10.749, 8.86], [3.805, 10.921, 9.248], [9.816, 1.277, 5.285], [4.285, 11.881, 13.425], [7.294, 13.374, 2.006], [1.889, 13.922, 7.961], [2.132, 12.635, 2.832], [1.894, 6.551, 9.782], [3.792, 6.504, 6.383], [9.335, 7.916, 0.57], [10.131, 7.176, 10.65], [11.925, 0.711, 8.241], [1.004, 13.446, 11.557], [5.629, 0.494, 9.798], [0.146, 3.676, 7.471], [0.033, 10.486, 4.89], [8.381, 2.227, 13.023], [9.974, 3.55, 8.78], [3.172, 8.701, 2.084], [3.834, 5.83, 13.136], [6.446, 8.761, 11.594], [2.46, 2.488, 4.351], [12.517, 4.085, 11.105], [2.715, 2.679, 10.727], [13.886, 6.447, 0.191], [4.174, 1.764, 0.428], [11.102, 11.159, 2.126], [10.076, 10.93, 9.066], [12.55, 7.655, 7.463], [6.77, 5.241, 1.462], [5.925, 5.393, 9.68], [8.423, 12.347, 12.419], [7.796, 9.84, 3.879], [11.87, 10.662, 12.231], [1.502, 9.091, 12.329]]}}, "structure_relaxed_by_dft": {"cubic_cell_side_angstrom": 14.078, "positions_angstrom": {"As": [[11.007, 0.414, 1.334], [11.82, 0.674, 13.127], [11.164, 4.364, 0.945], [11.57, 4.285, 5.071], [10.715, 8.171, 4.438], [7.428, 12.486, 6.948], [8.666, 7.032, 7.15], [10.804, 11.616, 6.762], [6.185, 2.735, 3.843], [0.821, 3.046, 14.026], [12.787, 1.253, 2.874], [5.422, 7.046, 4.525], [0.71, 1.124, 1.457], [4.077, 10.698, 5.661]], "Ge": [[9.56, 13.431, 10.42], [6.812, 8.461, 7.813], [5.523, 4.077, 12.012], [8.41, 5.616, 9.123], [6.706, 13.087, 12.138], [10.091, 6.027, 12.901], [7.845, 0.177, 8.611], [11.975, 9.674, 5.876], [0.963, 9.054, 7.16], [5.424, 9.905, 0.224], [6.395, 3.503, 6.154], [0.278, 0.415, 6.187], [2.623, 11.355, 11.703], [11.726, 8.797, 2.298], [2.778, 5.106, 3.151], [12.868, 12.793, 7.506], [13.206, 9.072, 11.025], [7.254, 5.767, 5.622], [4.172, 0.62, 7.437], [12.389, 6.583, 5.25], [4.063, 10.996, 3.226], [0.692, 4.668, 1.789], [8.245, 2.187, 7.241], [2.242, 3.868, 8.392], [7.71, 4.956, 13.056], [12.653, 3.744, 2.822], [13.851, 13.563, 13.943], [6.343, 11.02, 10.748], [4.332, 4.444, 1.179], [13.481, 11.178, 0.661], [0.226, 8.615, 2.158], [12.529, 3.034, 13.403], [5.719, 0.316, 4.041], [3.702, 0.775, 2.738], [1.447, 5.058, 11.798], [13.803, 2.012, 10.095], [9.558, 9.842, 12.586], [6.381, 11.106, 2.217], [5.231, 12.949, 6.02], [3.981, 2.987, 6.667], [4.714, 7.539, 9.034], [7.579, 10.612, 8.642], [8.554, 2.624, 3.353], [6.035, 9.162, 5.594], [9.693, 2.442, 1.146], [9.035, 12.44, 4.845]], "Te": [[0.68, 7.023, 4.375], [9.272, 5.137, 3.841], [0.062, 10.862, 9.083], [4.044, 10.957, 9.504], [9.782, 1.266, 5.26], [4.409, 12.251, 13.511], [7.452, 13.496, 2.335], [1.933, 13.658, 8.104], [2.175, 12.749, 2.787], [1.699, 6.246, 9.26], [3.789, 6.72, 6.553], [9.634, 8.108, 0.638], [9.474, 7.448, 10.613], [11.528, 0.472, 8.964], [1.132, 13.52, 11.696], [5.521, 0.73, 9.678], [13.944, 3.016, 7.487], [0.13, 10.752, 5.13], [8.324, 2.318, 13.081], [9.884, 3.51, 8.81], [3.421, 8.933, 1.74], [3.863, 5.932, 13.077], [6.578, 8.75, 12.202], [2.5, 2.664, 4.39], [12.481, 4.215, 11.072], [2.579, 2.776, 10.721], [14.047, 6.678, 0.282], [4.41, 1.875, 0.431], [11.321, 11.379, 2.317], [10.107, 10.935, 9.276], [12.557, 7.768, 7.658], [6.794, 5.448, 1.439], [5.857, 4.984, 9.432], [8.625, 12.067, 13.731], [7.945, 9.799, 3.855], [12.029, 11.045, 12.44], [1.543, 9.034, 12.236]]}}, "structure_as_vasp_had_left_it": {"cubic_cell_side_angstrom": 14.024, "positions_angstrom": {"As": [[10.876, 0.287, 1.269], [11.752, 0.517, 13.023], [11.1, 4.217, 0.945], [11.505, 4.121, 5.085], [10.597, 7.999, 4.399], [7.455, 12.492, 6.897], [8.63, 7.144, 7.128], [10.843, 11.579, 6.674], [6.035, 2.637, 3.844], [0.782, 2.909, 13.971], [12.678, 1.041, 2.841], [5.439, 7.027, 4.482], [0.664, 0.953, 1.425], [4.007, 10.674, 5.696]], "Ge": [[9.916, 13.662, 10.246], [6.79, 8.572, 7.917], [5.34, 3.97, 12.058], [8.602, 5.626, 9.039], [6.281, 13.811, 13.331], [10.108, 5.93, 12.893], [7.958, 0.229, 8.571], [11.824, 9.503, 5.852], [0.971, 8.934, 7.105], [5.082, 9.284, 0.043], [6.505, 3.515, 6.087], [0.489, 1.19, 5.972], [2.562, 11.282, 11.536], [11.541, 8.722, 2.266], [2.657, 4.949, 3.235], [13.197, 12.636, 6.997], [13.208, 8.863, 10.816], [7.324, 5.789, 5.553], [4.341, 1.028, 7.409], [12.305, 6.417, 5.216], [3.947, 10.817, 3.244], [0.625, 4.502, 1.808], [8.324, 2.217, 7.164], [2.308, 4.258, 8.715], [7.657, 4.952, 12.897], [12.558, 3.535, 2.836], [13.801, 13.368, 13.808], [6.206, 11.508, 10.798], [4.339, 4.336, 1.302], [13.461, 10.962, 0.582], [0.121, 8.461, 2.293], [12.455, 2.888, 13.312], [5.687, 0.15, 3.932], [3.583, 0.656, 2.789], [1.396, 4.976, 11.985], [13.798, 2.017, 9.704], [9.343, 9.66, 12.445], [6.195, 10.703, 2.004], [5.179, 12.96, 6.099], [4.542, 4.191, 7.485], [4.858, 7.999, 9.583], [7.501, 10.794, 8.702], [8.404, 2.548, 3.284], [5.94, 9.139, 5.669], [9.572, 2.333, 1.093], [9.047, 12.292, 4.916]], "Te": [[0.682, 6.854, 4.396], [9.23, 5.052, 3.739], [0.053, 10.791, 8.95], [3.924, 10.88, 9.299], [9.735, 1.215, 5.134], [4.137, 11.788, 13.603], [7.196, 13.219, 1.925], [1.953, 14.003, 7.882], [2.046, 12.599, 2.905], [1.814, 6.604, 9.704], [3.835, 6.603, 6.527], [9.478, 7.997, 0.655], [9.926, 7.293, 10.515], [11.76, 0.608, 8.365], [1.104, 13.465, 11.548], [5.648, 0.553, 9.751], [0.076, 3.605, 7.374], [0.041, 10.48, 4.93], [8.333, 2.267, 12.867], [10.016, 3.468, 8.745], [2.916, 8.692, 2.071], [3.808, 5.906, 13.198], [6.566, 8.82, 11.752], [2.625, 2.509, 4.525], [12.444, 4.127, 11.001], [2.694, 2.798, 10.792], [13.89, 6.579, 0.354], [4.208, 1.756, 0.431], [11.277, 11.315, 2.177], [10.103, 11.043, 9.19], [12.514, 7.617, 7.612], [6.818, 5.373, 1.38], [5.952, 5.22, 9.656], [8.618, 12.29, 12.861], [7.829, 9.758, 3.896], [11.952, 10.691, 12.341], [1.481, 9.042, 12.312]]}}, "notes_on_the_results": {"why_null": "Values of youngs_modulus_gpa, bulk_modulus_gpa and shear_modulus_gpa that aren't known to be sound are left out."}, "run_times": ["melt and quench on a learned NEP in LAMMPS, and an anneal on PET-MAD-S 1.6, 6 runs (97 to 103 atoms): 923 to 2,064 s each on 4 vCPUs (AMD EPYC).", "r²SCAN+rVV10 relaxation in our DFT code, 6 runs (97 to 103 atoms): 50 to 300 s each on 8 vCPUs (AMD EPYC, Intel Xeon).", "r²SCAN optical spectrum and HSE06 levels in our DFT code, 6 runs (97 to 103 atoms): 86 to 171 s each on 16 vCPUs (AMD EPYC, Intel Xeon)."]}